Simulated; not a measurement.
{"formula": "CoNi6Al", "space_group": "P4/mmm", "property": "electric field gradients and quadrupole couplings", "method": {"name": "r²SCAN", "program": "our DFT code", "known_error": "In our tests on 74 crystals, none a known magnet or with a U, 83 quadrupole couplings lay typically 10% from the measured ones, but small ones can be far off, and in four salts with nearly degenerate d orbitals Fe's Mössbauer splittings were mostly 1.6 to 3 times too large."}, "notes": ["The gradients are for atoms at rest. Vzz is the tensor's principal value of largest size. A coupling is the size of eQVzz/h, for the isotope's tabulated quadrupole moment Q (Stone, IAEA, INDC(NDS)-0833, 2021). A site's number counts its element's sites in the structure's order.", "The gradients are those of the magnetic state, whose order, uneven filling of the orbitals or slight distortion can give a site a gradient or an asymmetry that the structure's symmetry forbids. Where it makes a site's atoms differ, the largest is given. An NQR line leaves out the hyperfine field of that order, which would split it.", "The remaining notes are on the crystal's structure and ground state.", "r²SCAN puts the magnetic metals Cr, Fe and Co too low in energy beside many of their compounds, so one that has been made can seem unstable, most of all where that element is among its competing phases.", "r²SCAN can give a metal moments that are too large, or that the real one lacks, and can choose the wrong order."], "caution": "Some of these results are doubtful; see the notes after them.", "structure": {"cell": {"a": 3.499, "c": 7.061}, "sites": [["Co", "1a", 0, 0, 0], ["Ni", "1c", 0.5, 0.5, 0], ["Ni", "1d", 0.5, 0.5, 0.5], ["Ni", "4i", 0, 0.5, 0.2461], ["Al", "1b", 0, 0, 0.5]], "relaxed_in": "r²SCAN", "starting_structure": "a calculated one from the Materials Project"}, "values": {"sites": {"Co": {"Vzz_1e21_V_per_m2": -4.49, "asymmetry": 0.0, "isotope": "59Co", "quadrupole_coupling_size_MHz": 45.5, "highest_NQR_line_MHz": 9.76}, "Ni1": {"Vzz_1e21_V_per_m2": -0.9, "asymmetry": 0.0, "isotope": "61Ni", "quadrupole_coupling_size_MHz": 3.52, "highest_NQR_line_MHz": 1.76}, "Ni2": {"Vzz_1e21_V_per_m2": -1.03, "asymmetry": 0.0, "isotope": "61Ni", "quadrupole_coupling_size_MHz": 4.02, "highest_NQR_line_MHz": 2.01}, "Ni3": {"Vzz_1e21_V_per_m2": 0.47, "asymmetry": 0.6, "isotope": "61Ni", "quadrupole_coupling_size_MHz": 1.83, "highest_NQR_line_MHz": 0.967}, "Al": {"Vzz_1e21_V_per_m2": -0.09, "asymmetry": 0.0, "Vzz_axis": "along c", "isotope": "27Al", "quadrupole_coupling_size_MHz": 0.325, "highest_NQR_line_MHz": 0.098}}}, "ground_state": {"method": "r²SCAN", "program": "our DFT code", "energy_above_hull_meV_per_atom": 14, "magnetic_order": "ferromagnetic"}, "notes_on_the_results": {"notes": ["At Al, a coarser mesh of k-points changes the gradient by 6%.", "By Löwdin's projections, Al's p orbital along the axis of Vzz holds 0.92 electrons, and the two across it 0.86 each on average. These counts move charge from anions to cations, so they compare only between sites with like neighbours, and to about 0.03 electron. In our tests an imbalance of under 0.2 electron followed the gradient poorly.", "The gradient at Ni1, Ni2 and Ni3 is less sure than the known error says. In our repeats of gradients over 0.3 × 10²¹ V/m² that passed our other checks, our DFT code's and VASP's sizes differed by over a quarter at 17 of 48 sites of Ni and 12 of 44 of Ir, against 4% of all others.", "At Co, Ni1, Ni2 and Ni3, a coarser mesh of k-points may change the gradient by up to a quarter, or by 0.04 × 10²¹ V/m² where it is small."]}, "run_times": {"this_property": ["Our DFT code, r²SCAN single point with electric field gradients, 2 runs (8 atoms, spin-polarised): 32 s (2,028 k-points) and 80 s (4,536 k-points) on 16 vCPUs (AMD EPYC).", "Our DFT code, r²SCAN single point (8 atoms, 980 k-points, spin-polarised): 80 s on 4 vCPUs (AMD EPYC).", "Together these used 35 vCPU-minutes."]}}